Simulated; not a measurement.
{"formula": "Ga2TeSeS", "space_group": "Cc", "property": "piezoelectric response", "method": {"name": "r²SCAN+rVV10, from the Berry phases and stresses of strained cells, the Born charges and the vibrations at Γ, at 0 K, with the response to a field in r²SCAN", "program": "dft", "known_error": "In our tests of r²SCAN on three crystals like wurtzite, d₃₃ was 2 to 20% from the measured one, and a soft crystal's coefficients, or those whose electrons' and atoms' parts largely cancel, can be much further off."}, "notes": ["The coefficients are the independent ones of one domain, in Voigt's notation, with x along a and y in the plane of a and b. e is for a held strain, and d for a free crystal. Both change sign in the inverted crystal.", "The values leave out spin–orbit coupling.", "The remaining notes are on the crystal's structure and ground state.", "The gap in r²SCAN+rVV10 is typically 20 to 30% too narrow, by our tests."], "values": {"largest_longitudinal_e_C_per_m2": 0.27, "largest_longitudinal_d_pC_per_N": 5.0, "largest_shear_d_pC_per_N": 7.8, "size_of_hydrostatic_d_pC_per_N": 3.5, "largest_longitudinal_g_mV_m_per_N": 63.1, "largest_thickness_coupling_k2_percent": 1.2, "largest_shear_thickness_coupling_k2_percent": 1.3, "largest_clamped_film_e31f_C_per_m2": 0.24, "largest_harvesting_figure_GPa": 0.48, "e_C_per_m2": {"e11": 0.21, "e12": 0.1, "e13": -0.05, "e15": 0.09, "e24": 0.11, "e26": 0.06, "e31": 0.01, "e32": -0.16, "e33": 0.27, "e35": 0.0}, "d_pC_per_N": {"d11": 3.5, "d12": 1.0, "d13": -1.0, "d15": 5.2, "d24": 6.2, "d26": 3.9, "d31": 0.8, "d32": -4.9, "d33": 4.1, "d35": 0.8}, "elastic_constants_GPa": {"C11": 62.4, "C12": 17.8, "C13": 12.2, "C22": 52.1, "C23": 18.8, "C33": 87.6, "C44": 19.1, "C55": 18.7, "C66": 19.1, "C15": -3.0, "C25": 0.0, "C35": -3.8, "C46": -2.5}}, "structure": {"cell": {"a": 11.7, "b": 6.903, "c": 7.631, "beta": 121.27}, "sites": [["Ga", "4a", 0, 0.0535, 0], ["Ga", "4a", 0.1623, 0.386, 0.5061], ["Te", "4a", 0.0105, 0.4183, 0.1072], ["Se", "4a", 0.3606, 0.412, 0.1233], ["S", "4a", 0.1977, 0.0896, 0.6377]], "relaxed_in": "r²SCAN+rVV10", "starting_structure": "a calculated one from the Open Quantum Materials Database"}, "ground_state": {"method": "r²SCAN+rVV10", "program": "dft", "energy_above_hull_meV_per_atom": 37, "magnetic_order": "none"}, "notes_on_the_results": {"notes": ["The longitudinal e is largest in size along (x, y, z) = (−0.10, 0.00, 0.99), at +0.27 C/m². Of that, +0.62 comes from the electrons with the atoms held, and −0.35 from the atoms' shifts, to which the vibration at 187 cm⁻¹ (54% Ga and 38% Te, by kinetic energy) gives −0.44.", "A plate's most nearly longitudinal thickness vibration has a coupling k² of up to 1.2%, with the plate's normal along (x, y, z) = (0.87, 0.00, 0.48). Along it, the static permittivity with the cell held is 8.8, and the stiffness against stretching is 54 GPa. A shear thickness vibration's k² is up to 1.3%, with the normal along (x, y, z) = (−0.49, 0.76, 0.43). Its motion is along (x, y, z) = (0.39, −0.35, 0.85), with an e of 0.17 C/m² in size and a stiffness at zero field of 23.4 GPa. The static permittivity along that normal is 11.2.", "In a film that its substrate holds in the plane, the transverse coefficient e₃₁,f, which is the charge on its faces for a stretch in the plane, is up to 0.24 C/m² in size, with the film's normal along (x, y, z) = (−0.32, 0.00, 0.95). With that normal, e₃₁,f is −0.24 C/m² for a stretch along (x, y, z) = (0.00, 1.00, 0.00), against −0.08 for one across that. Of the −0.24, −0.33 comes from the electrons with the atoms held, and +0.09 from the atoms' shifts, to which the vibration at 187 cm⁻¹ (54% Ga and 38% Te, by kinetic energy) gives +0.31. The harvesting figure e₃₁,f²/ε is up to 0.48 GPa, with the normal along (x, y, z) = (−0.25, 0.00, 0.97), where the film's relative permittivity is 13.2.", "In size, the largest longitudinal d is 5.0 pC/N, along (x, y, z) = (0.87, 0.00, 0.48). The largest voltage coefficient g of a plate with electrodes on its faces, which is d over the free crystal's permittivity, both along its normal, is 63.1 mV m/N, along (x, y, z) = (0.87, 0.00, 0.50). The largest shear coefficient of any cut is 7.8 pC/N in size, with the field along (x, y, z) = (−0.48, 0.71, 0.51), and the shear in a plane that contains the field. The hydrostatic coefficient, which is the polarisation that an equal pressure on all sides gives, is 3.5 pC/N in size."]}, "run_times": {"this_property": ["r²SCAN+rVV10 finite-difference Γ-point phonons with their ground state (10 atoms, 60 k-points): 1.9 min on 16 vCPUs (AMD EPYC).", "r²SCAN DFPT permittivity and Born charges with their ground state (10 atoms, 60 k-points, further k-points of its own for the field's response): 32 s on 16 vCPUs (AMD EPYC).", "r²SCAN+rVV10 single point with Berry-phase polarisation, 9 runs (10 atoms, 4×4×4 k-mesh): 18 to 26 s each on 4 vCPUs (AMD EPYC), summing to 3.2 min.", "Together these used 51 vCPU-minutes."]}}